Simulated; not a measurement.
{"formula": "C12H22Cl2CoN2O12", "space_group": "P-1", "property": "effective masses", "method": {"name": "r²SCAN+U+rVV10 without spin–orbit coupling or phonons, as the bare bands' conductivity masses, averaged over each edge's carriers at 300 K", "program": "The DFT code and BoltzTraP2 26.3.1"}, "notes": ["A carrier's mass is the harmonic mean over directions.", "The distance to the next band is the least at one k-point, among the states within 0.1 eV of the edge.", "A density-of-states mass is that of one band with both spins which would hold as many carriers.", "The moments are held in their order, which a real crystal may have lost at 300 K. Another order, even of nearly the same energy, can halve or double a heavy mass.", "Values are capped at 50 mₑ. A heavier mass is only rough, and the interpolation's noise can make it far too light.", "These masses can depend strongly on the U, and with the same U two codes differed by a quarter in one of our tests. Real carriers in such a crystal may hop as small polarons, which are left out.", "Coordinates of k are in the reciprocal axes of the conventional cell.", "The remaining notes are on the crystal's structure and ground state.", "In our tests on oxides, the gap in r²SCAN with a U missed measured ones by 0.5 eV on average, and was about as often too wide as too narrow.", "r²SCAN+U+rVV10 can choose the wrong magnetic order, or give one to a crystal that really has none."], "caution": "Some of these results are doubtful; see the notes after them.", "structure": {"cell": {"a": 6.918, "b": 7.158, "c": 11.362, "alpha": 87.33, "beta": 77.13, "gamma": 64.48}, "sites": [["N", "2i", 0.1913, 0.7183, 0.5513], ["H", "2i", 0.0527, 0.2764, 0.5266], ["H", "2i", 0.0661, 0.4376, 0.7463], ["H", "2i", 0.0796, 0.6385, 0.6901], ["H", "2i", 0.1339, 0.6388, 0.877], ["H", "2i", 0.2458, 0.5657, 0.9881], ["H", "2i", 0.2239, 0.3285, 0.13], ["H", "2i", 0.2419, 0.0988, 0.8452], ["H", "2i", 0.2989, 0.1473, 0.967], ["H", "2i", 0.414, 0.9109, 0.2521], ["H", "2i", 0.3915, 0.162, 0.5784], ["H", "2i", 0.4776, 0.2175, 0.0709], ["Co", "1a", 0, 0, 0], ["C", "2i", 0.0445, 0.866, 0.2507], ["C", "2i", 0.0924, 0.7523, 0.4588], ["C", "2i", 0.1656, 0.8232, 0.3498], ["C", "2i", 0.3537, 0.8556, 0.3363], ["C", "2i", 0.3696, 0.7507, 0.5361], ["C", "2i", 0.4603, 0.8173, 0.4305], ["O", "2i", 0.0261, 0.5836, 0.7656], ["O", "2i", 0.1081, 0.9489, 0.16], ["O", "2i", 0.1151, 0.1825, 0.7341], ["O", "2i", 0.1774, 0.6863, 0.9423], ["O", "2i", 0.2859, 0.0401, 0.9215], ["O", "2i", 0.3352, 0.3132, 0.0554], ["Cl", "2i", 0.4931, 0.7054, 0.658]], "relaxed_in": "r²SCAN+U+rVV10 (U = 2.3 eV on Co)", "starting_structure": "a measured one from the Crystallography Open Database"}, "values": {"electron_mass_mₑ": 17, "electron_masses_by_direction_mₑ": {"at 10° from b": 10, "at 32° from [1−10]": 15, "at 20° from the normal to the ab plane": "over 50"}, "electron_density_of_states_mass_mₑ": 14, "effective_density_of_conduction_states_at_300_K_per_cm3": 1.3e+21, "conduction_bottom_at": "near k = (0.11, 0.49, 0.26)", "distance_to_the_next_conduction_band_of_its_spin_eV": 0.0, "distance_to_the_conduction_bottom_of_the_other_spin_eV": 0.0, "hole_mass_mₑ": 50, "hole_masses_by_direction_mₑ": {"at 15° from c": 27, "at 9° from b": 48, "at 10° from the normal to the bc plane": "over 50"}, "hole_density_of_states_mass_mₑ": 11, "effective_density_of_valence_states_at_300_K_per_cm3": 8.7e+20, "valence_top_at": "zone-boundary point k = (0.5, 0.5, 0.5)", "distance_to_the_next_valence_band_of_its_spin_eV": 0.01, "distance_to_the_valence_top_of_the_other_spin_eV": 0.15}, "ground_state": {"method": "r²SCAN+U+rVV10", "program": "dft", "energy_above_hull_meV_per_atom": 154, "magnetic_order": "ferromagnetic", "kind_of_order_is_decided_in_this_method": false}, "notes_on_the_results": {"notes": ["Electrons, whose edge lies at a point near k = (0.11, 0.49, 0.26): 10.3 mₑ at 10° from b, 14.7 at 32° from [1−10] and 66 at 20° from the normal to the ab plane, with a harmonic mean of 16.6. Their density-of-states mass, that of one band with both spins which would hold as many carriers as all their valleys do, is 13.9 mₑ. At the edge's own wavevector, the next band of its spin lies 0.09 eV higher. Among the states within 0.1 eV of the edge, that vertical distance falls to zero. The other spin's edge lies at about the same level.", "Holes, whose edge lies at the zone-boundary point k = (0.5, 0.5, 0.5): 27.2 mₑ at 15° from c, 47.7 at 9° from b and 440 at 10° from the normal to the bc plane, with a harmonic mean of 50.0. Their density-of-states mass, that of one band with both spins which would hold as many carriers as all their valleys do, is 10.6 mₑ. At the edge's own wavevector, the next band of its spin lies 0.08 eV lower. Among the states within 0.1 eV of the edge, that vertical distance falls to about 0.01 eV. The other spin's edge lies about 0.15 eV lower.", "HSE06 puts the conduction bottom near k = (0.07, −0.16, 0.24), so the electrons' masses may differ from these.", "The remaining notes are on the crystal's structure and ground state.", "Its volume ends 7% smaller than in the measured structure from which it began. The calculation leaves out thermal and zero-point expansion.", "The magnetic order is undecided, since the lowest states are too close to rank with confidence."], "on_the_method": {"known_error": "We have no test on magnets or on crystals of molecules or on bands as narrow as its electrons' and holes', whose masses depend strongly on the functional and the U, and whose real carriers often hop as small polarons."}}, "run_times": {"this_property": ["r²SCAN+U+rVV10 single point with band energies, 5 runs (51 atoms, 96 k-points, spin-polarised): from 32 s (bands at 14 k-points) to 3.9 min (bands at 320 k-points) on 16 vCPUs, summing to 12 min.", "BoltzTraP2, band interpolation and Boltzmann transport (51 atoms, 9 bands, 338 irreducible k-points): 8 s on 4 vCPUs (AMD EPYC).", "Together these used 3.1 vCPU-hours."]}}